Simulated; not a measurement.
{"formula": "C22H28Cl6O2Sn2", "space_group": "P-1", "property": "relaxed structure and formation energy", "method": {"name": "r²SCAN+rVV10", "program": "dft", "known_error": "On molecular and organic crystals with hydrogen in our tests, none with a Hubbard U, it put 14 formation energies 0.1 eV per atom below their measured enthalpies, and made volumes 5% too small, on average. Its competing phases and elements may have used any of our builds. Put on one zero, their energies agreed within 0.13 meV per atom in nine of ten, but about one magnetic run in fifty ended in another state."}, "notes": ["The values with spin–orbit coupling rest on a further run, with no atom moved. All the others leave it out.", "The hull is built from a list of measured and predicted phases of these elements, in the same method. Most of those were relaxed by a learned potential and then loosely by DFT, which in a few left the potential's cell as it was.", "The formation energy leaves out zero-point energy, which matters with so much hydrogen.", "The cohesive energy is relative to free atoms, and not to free molecules.", "An organic compound can lie far above the hull and still keep, since its bonds change only over high barriers.", "The groups are judged by their atoms' distances, and leave out bonds to metals.", "A label such as H1 counts that element's sites, in the structure's order.", "Our list of phases has no other structure of this formula, so none was compared.", "In a crystal of molecules, the gap in r²SCAN+rVV10 was typically 35 to 45% narrower than by G₀W₀ in our tests."], "structure": {"cell": {"a": 7.131, "b": 7.202, "c": 13.578, "alpha": 99.76, "beta": 91.9, "gamma": 105.97}, "sites": [["Sn", "2i", 0.2058, 0.0792, 0.1614], ["H", "2i", 0.0606, 0.4771, 0.7139], ["H", "2i", 0.0994, 0.2707, 0.365], ["H", "2i", 0.1717, 0.1906, 0.6507], ["H", "2i", 0.2712, 0.9752, 0.5959], ["H", "2i", 0.2657, 0.2962, 0.0211], ["H", "2i", 0.3405, 0.3885, 0.4198], ["H", "2i", 0.3223, 0.3262, 0.8207], ["H", "2i", 0.3789, 0.6903, 0.5324], ["H", "2i", 0.3476, 0.6904, 0.8638], ["H", "2i", 0.3607, 0.5735, 0.9644], ["H", "2i", 0.3862, 0.1113, -0.0027], ["H", "2i", 0.4164, 0.5405, 0.6925], ["H", "2i", 0.4305, 0.6198, 0.1364], ["H", "2i", 0.4863, 0.6648, 0.3205], ["C", "2i", 0.0096, 0.6213, 0.3551], ["C", "2i", 0.0358, 0.9151, 0.4798], ["C", "2i", 0.0528, 0.2162, 0.6086], ["C", "2i", 0.1638, 0.5829, 0.406], ["C", "2i", 0.1947, 0.8782, 0.5282], ["C", "2i", 0.223, 0.4011, 0.3697], ["C", "2i", 0.2567, 0.715, 0.492], ["C", "2i", 0.3667, 0.2297, 0.0543], ["C", "2i", 0.4408, 0.621, 0.9015], ["C", "2i", 0.4625, 0.441, 0.8309], ["C", "2i", 0.4836, 0.5257, 0.2724], ["O", "2i", 0.2868, 0.3963, 0.2691], ["Cl", "2i", 0.1124, 0.9129, 0.8007], ["Cl", "2i", 0.0938, 0.7426, 0.0747], ["Cl", "2i", 0.3959, 0.0158, 0.2901]], "relaxed_in": "r²SCAN+rVV10", "before_relaxation": {"source": "a measured one from the Crystallography Open Database", "space_group": "P-1", "cell": {"a": 7.074, "b": 7.459, "c": 14.247, "alpha": 101.47, "beta": 91.44, "gamma": 105.22}, "sites": [["Sn", "2i", 0.2079, 0.0901, 0.1627], ["H", "2i", 0.0449, 0.4493, 0.6978], ["H", "2i", 0.124, 0.3055, 0.37], ["H", "2i", 0.1519, 0.1882, 0.6378], ["H", "2i", 0.256, 0.963, 0.5811], ["H", "2i", 0.2784, 0.3011, 0.0364], ["H", "2i", 0.3412, 0.4143, 0.4098], ["H", "2i", 0.3526, 0.336, 0.823], ["H", "2i", 0.3631, 0.7008, 0.5206], ["H", "2i", 0.367, 0.6695, 0.8606], ["H", "2i", 0.375, 0.5721, 0.9477], ["H", "2i", 0.3943, 0.1479, 0.0124], ["H", "2i", 0.4215, 0.5081, 0.7008], ["H", "2i", 0.4231, 0.6018, 0.1437], ["H", "2i", 0.4823, 0.6613, 0.3109], ["C", "2i", 0.0156, 0.6322, 0.3594], ["C", "2i", 0.0368, 0.9158, 0.4804], ["C", "2i", 0.0486, 0.2103, 0.6045], ["C", "2i", 0.1676, 0.5938, 0.4065], ["C", "2i", 0.1922, 0.8795, 0.525], ["C", "2i", 0.2312, 0.4166, 0.3685], ["C", "2i", 0.2569, 0.7209, 0.4886], ["C", "2i", 0.3641, 0.2396, 0.0641], ["C", "2i", 0.4469, 0.6117, 0.8949], ["C", "2i", 0.4727, 0.4378, 0.8279], ["C", "2i", 0.4794, 0.5386, 0.2713], ["O", "2i", 0.2882, 0.4078, 0.2711], ["Cl", "2i", 0.1074, 0.9041, 0.798], ["Cl", "2i", 0.108, 0.7719, 0.0717], ["Cl", "2i", 0.3898, 0.0311, 0.2856]]}}, "values": {"formation_energy_eV_per_atom": -0.276, "energy_above_hull_meV_per_atom": 128, "cohesive_energy_eV_per_atom": 4.53, "band_gap_eV": 2.97, "gap_is_direct": false, "least_direct_gap_eV": 3.01, "density_g_per_cm3": 1.95, "volume_Å3_per_atom": 10.97, "magnetic_order": "none", "formation_energy_with_spin_orbit_eV_per_atom": -0.276, "band_gap_with_spin_orbit_eV": 2.97, "least_direct_gap_with_spin_orbit_eV": 3.02, "covalent_groups_of_non_metals_per_formula_unit": {"C22H28O2": 1}, "dimensions_of_bonding": 0, "is_polar": false, "nearest_neighbours_Å": {"H–C": 1.08, "C–C": 1.38, "C–O": 1.45, "Sn–C": 2.14, "Sn–Cl": 2.36}, "neighbours": {"Sn": "1 C at 2.14 Å, 3 Cl (2 at 2.36 and 1 at 2.41 Å) and 1 O at 2.40 Å", "H1, H2, H3, H4, H5, H6, H7, H8, H9, H10, H11, H12, H13 and H14": "1 C at 1.08 to 1.10 Å", "C1, C3, C5 and C7": "1 H at 1.08 to 1.09 Å and 2 C at 1.38 to 1.40 Å (C–C–C 121 to 122°)", "C2 and C4": "3 C at 1.39 to 1.50 Å", "C6 and C11": "2 H at 1.09 to 1.10 Å (108 to 109° apart), 1 O at 1.45 Å and 1 C at 1.50 to 1.51 Å (O–C–C 111 to 112°)", "C8": "2 H at 1.09 Å (108° apart), 1 C at 1.52 Å and 1 Sn at 2.14 Å (C–C–Sn 114°)", "C9 and C10": "2 H at 1.09 to 1.10 Å (105 to 106° apart) and 2 C at 1.51 to 1.52 Å (C–C–C 115°)", "O": "2 C at 1.45 Å (110° apart) and 1 Sn at 2.40 Å", "Cl1, Cl2 and Cl3": "1 Sn at 2.36 to 2.41 Å"}, "lowest_mixture_of_other_formulas": [{"formula": "CH4", "space_group": "I-43m", "share_of_atoms": 0.5, "formation_energy_eV_per_atom": -0.258, "structure_is_from": "the Materials Project"}, {"formula": "C", "share_of_atoms": 0.267}, {"formula": "SnCl4·2H2O", "space_group": "Pbcn", "share_of_atoms": 0.183, "formation_energy_eV_per_atom": -1.171, "structure_is_from": "OQMD"}, {"formula": "SnCl2", "space_group": "Pnma", "share_of_atoms": 0.05, "formation_energy_eV_per_atom": -1.218, "structure_is_from": "the Materials Project"}], "energy_above_that_mixture_meV_per_atom": 128}, "measured": ["Measured at 150 K: a = 7.074 Å, b = 7.459 Å, c = 14.247 Å, α = 101.47°, β = 91.44° and γ = 105.22° (Chemical Communications, 2006; COD 7100808). The relaxed volume is 7.1% smaller. In the measured cell, the relaxed fractional coordinates put every atom but H within 0.23 Å of its measured place, and every H within 0.31 Å. A measured place of H is often rough, above all where it was found with X-rays, which hardly see H and put it too near the atom that it is bonded to."], "notes_on_the_results": {"notes": ["DFT reaches this structure both by itself and after a learned potential has taken the relaxation's first steps. No distortion of lower symmetry was looked for, except any that an order of spins or orbitals brings, so the crystal may be unstable against one.", "Its volume ends 7% smaller than in the measured structure from which it began. The calculation leaves out thermal and zero-point expansion.", "The strongest bonds, judged by their lengths, form separate Sn₂H₂₈C₂₂O₂Cl₆ groups, and the shortest contact between those is H–H at 2.20 Å. Between atoms other than H it is C–C at 3.50 Å.", "The formation energy is relative to grey Sn, H₂ molecules, graphite, O₂ molecules and Cl₂ molecules.", "No moments survive from a start with parallel spins.", "The band gap is indirect, from the zone-boundary point k = (0, 0.5, 0) to a point near k = (0.07, 0.26, −0.32). At their nearest, the two edges' k-points lie 0.28 Å⁻¹ apart. The least direct gap lies at a point near k = (0.03, 0.39, −0.43). Here k is in the reciprocal axes of the conventional cell."]}, "run_times": {"relaxation_and_ground_state": ["The learned potential PET-MAD, first guess at the structure, which DFT may not use (60 atoms): 47 s on 4 vCPUs (Intel Xeon).", "r²SCAN+rVV10 single point, 3 runs (60 atoms): from 8 s (12 k-points) to 31 s (18 k-points, spin-polarised) on 16 vCPUs, summing to 65 s.", "r²SCAN+rVV10 relaxation, 4 runs (60 atoms): from 12 s (18 k-points, 2 steps) to 34 s (12 k-points, 10 steps) on 16 vCPUs, summing to 1.7 min.", "r²SCAN+rVV10 single point with band energies, 3 runs (60 atoms, 18 k-points): from 17 s (bands at 15 k-points) to 41 s (bands at 73 k-points) on 16 vCPUs, summing to 80 s.", "r²SCAN+rVV10+SOC single point with band energies (60 atoms, 12 k-points, bands at 15 k-points): 51 s on 16 vCPUs (Intel Xeon).", "Together these used 83 vCPU-minutes."]}}